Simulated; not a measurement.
{"formula": "NaBr·2H2O", "space_group": "P2_1/c", "property": "phonon spectrum", "method": {"name": "harmonic phonons by finite displacements in r²SCAN+rVV10", "program": "The DFT code for the forces and phonopy 4.13 for the interpolation, with our own scripts for the force constants and sums", "known_error": "In our tests of r²SCAN on insulators without moments, the highest optical frequency at Γ, without any longitudinal shift, was typically 1.3% from the measured one (91 crystals) and the entropy at 298 K 1.2% (62), with nine in ten within about 6 and 4%, but one soft polar mode was 30% too low."}, "notes": ["The force constants are from frozen waves at 8 distinct wavevectors, on a superlattice that is at least 13 Å across.", "The LO–TO splitting is from Born charges and ε∞ found by perturbation theory with r²SCAN.", "The optical frequencies at Γ are without the shift of the longitudinal modes.", "The sums over the modes are given whether or not the crystal survives to each temperature, and leave out anharmonicity and thermal expansion.", "An instability between the calculated wavevectors could be missed, as could a weak one to a uniform strain.", "The Debye temperature is that of a Debye spectrum with the same mean frequency, and can lie far from the usual one, which rests on the sound waves.", "The dispersion's lines are in the reciprocal axes of the conventional cell, and run from Γ up to the wave that doubles the primitive cell. A point with * is interpolated, which is least sure for the lowest branches, and can make a real mode imaginary. At ζ = 0 the longitudinal modes have their shift for that direction. Only the lowest and the highest modes are listed, and … stands for the rest.", "Wavevectors q are in the reciprocal axes of the conventional cell.", "The remaining notes are on the crystal's structure and ground state.", "The gap in r²SCAN+rVV10 is typically 20 to 30% too narrow, by our tests."], "structure": {"cell": {"a": 6.553, "b": 10.271, "c": 6.637, "beta": 115.31}, "sites": [["Na", "4e", 0.0099, 0.1674, 0.4533], ["O", "4e", 0.2073, 0.6851, 0.8303], ["O", "4e", 0.2211, 0.0115, 0.7234], ["H", "4e", 0.2183, 0.5969, 0.7807], ["H", "4e", 0.2434, 0.0405, 0.8714], ["H", "4e", 0.3609, 0.7036, 0.9373], ["H", "4e", 0.3707, 0.5135, 0.2392], ["Br", "4e", 0.2948, 0.1195, 0.2182]], "relaxed_in": "r²SCAN+rVV10", "starting_structure": "a calculated one from the Materials Project"}, "values": {"has_imaginary_modes": false, "highest_frequency_cm-1": 3687, "optical_frequencies_at_gamma_cm-1": [46, 46, 52, 57, 63, 63, 68, 68, 90, 94, 95, 97, 98, 112, 113, 113, 125, 128, 131, 140, 149, 154, 156, 158, 159, 175, 178, 187, 193, 198, 205, 206, 208, 214, 218, 220, 221, 249, 251, 253, 254, 278, 278, 279, 282, 402, 402, 413, 432, 436, 465, 467, 479, 496, 503, 506, 514, 544, 547, 554, 567, 571, 591, 609, 610, 639, 651, 656, 665, 1612, 1612, 1641, 1643, 1644, 1645, 1655, 1658, 3504, 3505, 3505, 3505, 3511, 3524, 3525, 3527, 3557, 3559, 3579, 3593, 3661, 3662, 3668, 3673], "highest_longitudinal_frequency_at_gamma_cm-1": 3687, "frequencies_at_zone_boundary_cm-1": {"q = (0, 1/2, 0)": [27, 27, 31, 31, 53, 53, 56, 56, 69, 69, 80, 80, 93, 93, 100, 100, 107, 107, 121, 121, 127, 127, 146, 146, 155, 155, 163, 163, 176, 176, 194, 194, 202, 202, 209, 209, 214, 214, 222, 222, 253, 253, 254, 254, 277, 277, 282, 282, 402, 402, 432, 432, 451, 451, 485, 485, 497, 497, 509, 509, 546, 546, 555, 555, 588, 588, 615, 615, 648, 648, 672, 672, 1612, 1612, 1642, 1642, 1646, 1646, 1657, 1657, 3503, 3503, 3507, 3507, 3523, 3523, 3527, 3527, 3558, 3558, 3594, 3594, 3661, 3661, 3672, 3672], "q = (1/2, 0, 0)": [27, 35, 46, 53, 57, 58, 62, 66, 67, 74, 77, 81, 89, 90, 96, 108, 110, 111, 117, 121, 124, 136, 142, 146, 153, 156, 157, 158, 177, 183, 184, 187, 201, 206, 206, 208, 212, 219, 220, 223, 251, 251, 253, 255, 278, 280, 281, 284, 391, 394, 404, 413, 435, 464, 466, 472, 487, 498, 521, 524, 545, 556, 564, 566, 566, 572, 595, 609, 654, 656, 658, 671, 1617, 1617, 1634, 1645, 1646, 1646, 1660, 1665, 3504, 3505, 3505, 3506, 3516, 3525, 3525, 3529, 3558, 3559, 3582, 3591, 3661, 3664, 3669, 3686], "q = (0, 1/2, 1/2)": [35, 35, 49, 49, 59, 59, 61, 61, 67, 67, 80, 80, 88, 88, 100, 100, 114, 114, 122, 122, 127, 127, 145, 145, 155, 155, 156, 156, 178, 178, 183, 183, 204, 204, 205, 205, 219, 219, 220, 220, 253, 253, 254, 254, 278, 278, 280, 280, 394, 394, 397, 397, 459, 459, 468, 468, 514, 514, 521, 521, 558, 558, 559, 559, 580, 580, 584, 584, 653, 653, 676, 676, 1619, 1619, 1634, 1634, 1648, 1648, 1662, 1662, 3507, 3507, 3508, 3508, 3523, 3523, 3529, 3529, 3558, 3558, 3589, 3589, 3662, 3662, 3673, 3673], "q = (0, 0, 1/2)": [41, 41, 44, 44, 55, 55, 61, 61, 66, 66, 76, 76, 97, 97, 98, 98, 113, 113, 120, 120, 130, 130, 145, 145, 154, 154, 158, 158, 178, 178, 185, 185, 203, 203, 206, 206, 217, 217, 221, 221, 249, 249, 255, 255, 278, 278, 282, 282, 391, 391, 403, 403, 454, 454, 472, 472, 516, 516, 526, 526, 556, 556, 565, 565, 574, 574, 584, 584, 653, 653, 674, 674, 1619, 1619, 1633, 1633, 1649, 1649, 1661, 1661, 3506, 3506, 3511, 3511, 3521, 3521, 3528, 3528, 3557, 3557, 3589, 3589, 3662, 3662, 3674, 3674], "q = (1/2, 0, 1/2)": [41, 41, 45, 45, 53, 53, 69, 69, 72, 72, 80, 80, 89, 89, 103, 103, 114, 114, 118, 118, 127, 127, 144, 144, 151, 151, 164, 164, 174, 174, 183, 183, 203, 203, 208, 208, 218, 218, 223, 223, 250, 250, 254, 254, 278, 278, 283, 283, 399, 399, 411, 411, 452, 452, 472, 472, 502, 502, 535, 535, 562, 562, 571, 571, 575, 575, 585, 585, 650, 650, 672, 672, 1611, 1611, 1641, 1641, 1646, 1646, 1658, 1658, 3508, 3508, 3512, 3512, 3515, 3515, 3531, 3531, 3559, 3559, 3595, 3595, 3662, 3662, 3669, 3669], "q = (1/2, 1/2, 0)": [42, 42, 46, 46, 57, 57, 66, 66, 70, 70, 78, 78, 96, 96, 98, 98, 109, 109, 113, 113, 129, 129, 145, 145, 155, 155, 159, 159, 180, 180, 186, 186, 203, 203, 207, 207, 213, 213, 224, 224, 253, 253, 254, 254, 278, 278, 285, 285, 390, 390, 406, 406, 444, 444, 473, 473, 490, 490, 523, 523, 553, 553, 562, 562, 571, 571, 605, 605, 657, 657, 665, 665, 1617, 1617, 1637, 1637, 1649, 1649, 1663, 1663, 3504, 3504, 3507, 3507, 3518, 3518, 3529, 3529, 3558, 3558, 3587, 3587, 3662, 3662, 3678, 3678], "q = (1/2, 1/2, 1/2)": [47, 47, 51, 51, 58, 58, 60, 60, 74, 74, 79, 79, 85, 85, 103, 103, 118, 118, 118, 118, 127, 127, 142, 142, 150, 150, 162, 162, 174, 174, 181, 181, 204, 204, 207, 207, 218, 218, 224, 224, 252, 252, 254, 254, 278, 278, 282, 282, 398, 398, 412, 412, 448, 448, 473, 473, 506, 506, 531, 531, 566, 566, 567, 567, 577, 577, 583, 583, 650, 650, 674, 674, 1611, 1611, 1639, 1639, 1649, 1649, 1657, 1657, 3506, 3506, 3512, 3512, 3513, 3513, 3534, 3534, 3560, 3560, 3594, 3594, 3662, 3662, 3669, 3669]}, "dispersion_cm-1": {"(ζ, 0, 0)": {"ζ = 0": [0, 0, 0, 46, 46, 52, 58, 63, 63, 68, 68, 90, 94, 95, 98, 98, 112, 113, "…", 3597, 3661, 3662, 3668, 3687], "ζ = 1/4*": [19, 19, 48, 50, 52, 56, 57, 61, 63, 67, 70, 83, 92, 94, 97, 101, "…", 3594, 3661, 3663, 3669, 3687], "ζ = 1/2": [27, 35, 46, 53, 57, 58, 62, 66, 67, 74, 77, 81, 89, 90, 96, "…", 3591, 3661, 3664, 3669, 3686]}, "(0, ζ, 0)": {"ζ = 0": [0, 0, 0, 46, 48, 52, 57, 63, 65, 68, 68, 90, 94, 97, 98, 99, 113, 113, "…", 3594, 3661, 3662, 3671, 3673], "ζ = 1/4*": [13, 16, 30, 41, 43, 52, 56, 60, 68, 69, 74, 86, 94, 94, 100, 100, "…", 3594, 3661, 3662, 3671, 3672], "ζ = 1/2": [27, 27, 31, 31, 53, 53, 56, 56, 69, 69, 80, 80, 93, 93, 100, 100, 107, 107, 121, 121, 127, 127, 146, 146, 155, 155, 163, 163, 176, 176, "…", 3527, 3527, 3558, 3558, 3594, 3594, 3661, 3661, 3672, 3672]}, "(0, 0, ζ)": {"ζ = 0": [0, 0, 0, 46, 46, 52, 57, 63, 63, 68, 68, 90, 94, 95, 98, 103, 112, 113, "…", 3603, 3661, 3662, 3668, 3680], "ζ = 1/4*": [21, 25, 46, 48, 48, 52, 60, 60, 61, 68, 70, 80, 90, 98, 99, 102, 114, "…", 3597, 3661, 3662, 3670, 3678], "ζ = 1/2": [41, 41, 44, 44, 55, 55, 61, 61, 66, 66, 76, 76, 97, 97, 98, 98, 113, 113, 120, 120, 130, 130, 145, 145, 154, 154, 158, 158, 178, 178, "…", 3528, 3528, 3557, 3557, 3589, 3589, 3662, 3662, 3674, 3674]}}, "density_of_states": {"bin_width_cm-1": 200, "percent_of_modes": [33, 18, 18, 5, 0, 0, 0, 0, 8, 0, 0, 0, 0, 0, 0, 0, 0, 12, 4]}, "mean_frequency_cm-1": 940, "mean_frequency_by_element_cm-1": {"Na": 180, "O": 356, "H": 1637, "Br": 80}, "debye_temperature_of_the_mean_frequency_K": 1803, "widest_gap_cm-1": 1838, "branch_groups": [{"branches": 28, "range_cm-1": [0, 165], "kinetic_energy_percent": {"Br": 41, "O": 34, "Na": 20}}, {"branches": 12, "range_cm-1": [174, 230], "kinetic_energy_percent": {"O": 63, "Na": 24}}, {"branches": 4, "range_cm-1": [249, 256], "kinetic_energy_percent": {"O": 56, "Na": 36}}, {"branches": 4, "range_cm-1": [277, 285], "kinetic_energy_percent": {"O": 47, "Na": 44}}, {"branches": 20, "range_cm-1": [388, 621], "kinetic_energy_percent": {"H": 94}}, {"branches": 4, "range_cm-1": [639, 678], "kinetic_energy_percent": {"H": 93}}, {"branches": 2, "range_cm-1": [1611, 1619], "kinetic_energy_percent": {"H": 93}}, {"branches": 6, "range_cm-1": [1633, 1665], "kinetic_energy_percent": {"H": 93}}, {"branches": 8, "range_cm-1": [3503, 3534], "kinetic_energy_percent": {"H": 95}}, {"branches": 2, "range_cm-1": [3557, 3560], "kinetic_energy_percent": {"H": 93}}, {"branches": 2, "range_cm-1": [3579, 3619], "kinetic_energy_percent": {"H": 93}}, {"branches": 4, "range_cm-1": [3661, 3687], "kinetic_energy_percent": {"H": 94}}], "zero_point_energy_meV_per_atom": 174.8, "vibrational_free_energy_meV_per_atom": {"50 K": 174, "100 K": 172, "200 K": 160, "298 K": 142, "600 K": 57, "1000 K": -100}, "vibrational_entropy_J_per_K_mol_atoms": {"50 K": 2.7, "100 K": 7.2, "200 K": 14.8, "298 K": 20.6, "600 K": 32.6, "1000 K": 42.5}, "isochoric_heat_capacity_J_per_K_mol_atoms": {"50 K": 4.5, "100 K": 8.7, "200 K": 13.3, "298 K": 15.6, "600 K": 18.5, "1000 K": 20.3}, "isochoric_specific_heat_at_298_K_J_per_g_K": 0.897, "mean_on_site_force_constant_N_per_m": {"Na": 54, "O": 555, "H": 271, "Br": 40}, "rms_displacement_along_one_axis_at_298_K_Å": {"Na": 0.174, "O": 0.182, "H": 0.238, "Br": 0.174}, "rms_displacement_along_one_axis_at_0_K_Å": {"Na": 0.074, "O": 0.083, "H": 0.16, "Br": 0.058}, "rms_displacement_by_axis_at_298_K_Å": {"Na": {"a": 0.186, "b": 0.164, "c": 0.168}, "O": {"a": 0.184, "b": 0.183, "c": 0.186}, "H": {"a": 0.23, "b": 0.247, "c": 0.242}, "Br": {"a": 0.172, "b": 0.181, "c": 0.165}}}, "measured": ["Measured: standard entropy 179 J/(mol K) for NaBr(H2O)2 (298 K)."], "ground_state": {"method": "r²SCAN+rVV10", "program": "dft", "energy_above_hull_meV_per_atom": 0, "magnetic_order": "none"}, "notes_on_the_results": {"notes": ["The zone's boundary is listed only where a wave doubles the cell. The softest mode there has 59% of its kinetic energy on Br, 22% on O and 16% on Na, and moves the atoms mostly along a."]}, "run_times": {"this_property": ["r²SCAN+rVV10 single point, 219 runs: from 6 s (32 atoms, 32 k-points) to 29 s (64 atoms, 16 k-points) on 16 vCPUs, summing to 54 min.", "r²SCAN DFPT permittivity and Born charges with their ground state (32 atoms, 24 k-points, further k-points of its own for the field's response): 20 s on 16 vCPUs (AMD EPYC).", "phonopy, phonon spectrum and thermal properties from given force constants (32 atoms): 10 s on 4 vCPUs (AMD EPYC).", "phonopy, phonon density of states from given force constants (32 atoms): 4 s on 4 vCPUs (AMD EPYC).", "phonopy, phonon dispersion from given force constants (32 atoms): 2 s on 4 vCPUs (AMD EPYC).", "Together these used 14 vCPU-hours."]}}